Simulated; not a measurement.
{"formula": "CrSeCl", "space_group": "P3m1", "property": "band gap", "method": {"name": "HSE06, without phonons or spin–orbit coupling", "program": "dft", "known_error": "In our tests on 44 magnetic insulators of 3d metals, HSE06 missed the measured gap, mostly an edge of absorption, by 0.7 eV on average, and was usually too wide."}, "notes": ["The least direct gap is taken within one spin.", "HSE06's band edges were sought on its k-mesh, at points where the ground state's bands lie at or near their edges, and where its own levels pointed to a narrower gap. So a place that symmetry doesn't fix is usually taken from those bands, and is only rough.", "Coordinates of k are in the reciprocal axes of the conventional cell.", "The remaining notes are on the crystal's structure and ground state.", "r²SCAN+rVV10 can choose the wrong magnetic order, or give one to a crystal that really has none."], "values": {"band_gap_eV": 2.44, "gap_type": "between opposite spins", "valence_top_at": "Γ", "conduction_bottom_at": "near k = (0.28, 0.28, 0)", "least_direct_gap_eV": 2.93, "least_direct_gap_at": "near k = (0.01, 0.26, 0.32)"}, "structure": {"cell": {"a": 3.522, "c": 5.989}, "sites": [["Cr", "1a", 0, 0, 0], ["Se", "1b", "1/3", "2/3", 0.2305], ["Cl", "1c", "2/3", "1/3", 0.7604]], "relaxed_in": "r²SCAN+rVV10", "starting_structure": "a calculated one from the Alexandria database"}, "ground_state": {"method": "r²SCAN+rVV10", "program": "dft", "energy_above_hull_meV_per_atom": 0, "band_gap_eV": 1.82, "magnetic_order": "ferromagnetic"}, "notes_on_the_results": {"notes": ["The valence top is in the minority spin, and the conduction bottom in the other.", "The remaining notes are on the crystal's structure and ground state.", "The crystal's relaxation began in space group Cm with 3 atoms in the primitive cell, and ended within 0.03 Å of the higher symmetry of space group P3m1."]}, "run_times": {"this_property": ["HSE06 single point with band energies (3 atoms, 144 k-points, bands at 5 k-points, spin-polarised): 19 s on 16 vCPUs (AMD EPYC)."]}}